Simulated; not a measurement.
{"formula": "Er5Ir4Si10", "space_group": "P4/mbm", "property": "Bader charges", "method": {"name": "r²SCAN, with Bader's analysis of the density", "program": "our DFT code", "known_error": "In our tests on ten compounds of lanthanides with 4f in the core, our DFT code's charge on the lanthanide was 0.03 to 0.08 e higher than VASP's, and no other element's differed by more."}, "notes": ["Sites are numbered by element in the order of the structure's list, and are given only where an element's atoms differ by 0.05 e or more.", "A Bader charge is not an oxidation state: in a salt it's usually smaller, and in an alloy it also counts how the atoms share the space.", "Our own script averages the atoms' charges, and gives any maximum of the density on a bond between two like atoms of a non-metal or metalloid to those atoms.", "Electrons between the atoms, as in an electride, count as an atom's unless the density has a maximum there.", "The values leave out spin–orbit coupling.", "The remaining notes are on the crystal's structure and ground state.", "Er is calculated as trivalent, with its 4f electrons held in the core, so their moment and levels are left out. Its PAW file is pslibrary's, regenerated with an added f projector that was set by agreement with VASP.", "The ground state's values with spin–orbit coupling are our DFT code's without it, plus the changes that VASP finds in r²SCAN, since our DFT code can't add it with our PAW files that hold 4f electrons in the core."], "structure": {"cell": {"a": 12.543, "c": 4.222}, "sites": [["Er", "2a", 0, 0, 0], ["Er", "4h", 0.1148, 0.6148, 0.5], ["Er", "4h", 0.3253, 0.8253, 0.5], ["Ir", "8i", 0.0199, 0.2448, 0], ["Si", "4g", 0.4336, 0.9336, 0], ["Si", "8i", 0.1642, 0.7986, 0], ["Si", "8j", 0.0028, 0.1564, 0.5]], "relaxed_in": "r²SCAN", "starting_structure": "a calculated one from the Materials Project"}, "values": {"mean_charges_e": {"Er": 1.63, "Ir": -2.13, "Si": 0.04}, "charges_of_unlike_sites_e": {"Er1": 1.63, "Er2": 1.69, "Er3": 1.58, "Si1": -0.37, "Si2": 0.04, "Si3": 0.24}, "mean_basin_volumes_Å3": {"Er": 14.9, "Ir": 23.8, "Si": 16.2}}, "ground_state": {"method": "r²SCAN", "program": "our DFT code", "energy_above_hull_meV_per_atom": 12, "magnetic_order_without_4f_moments": "none"}, "run_times": {"this_property": ["Our DFT code, r²SCAN single point with Bader charges (38 atoms, 144 k-points): 63 s on 16 vCPUs (AMD EPYC)."]}}